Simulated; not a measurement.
{"formula": "I", "space_group": "Cmce", "property": "the electronic and static permittivities, Born charges and optical vibrations at Γ", "method": {"name": "the dielectric response, starting from the crystal as relaxed in PBE0", "program": "our DFT code", "run_in": "PBE0", "by_quantity": ["birefringence: PBE0, of the electrons alone, at long wavelengths; in size", "refractive index: PBE0, of the electrons alone, at long wavelengths"], "in_general": "Perturbation theory gives the electronic permittivity and, except in most magnets, the Born charges. Where it can't take the ground state's functional, another stands in. Harmonic vibrations give the ions' part. Against measurements, r²SCAN's electronic permittivity was typically 5% off (HSE06's 2%), at worst 31% high or 66% low, and the top frequency 3%. Across 120 crystals, r²SCAN's static permittivity was typically 4% off below 20, and 21% above. Our DFT code gives the electrons' response and force constants. A repeat uses VASP. Our own scripts take slopes where runs give only forces or Berry phases, impose symmetry and sum rules, find the modes, and apply Gonze and Lee's formulas.", "caveats": ["Our DFT code calculated the response to a field and the vibrations at Γ by perturbation theory in PBE0, for the relaxed crystal. The force constants come from a coarser k-mesh than usual, and are corrected by the change that r²SCAN shows between the two. The field's k-mesh was a little too coarse. So the response is corrected by two thirds of the change that r²SCAN shows from that mesh to a converged one, since HSE06's electronic permittivity changed by about that share in our tests."]}, "caution": "Some of these results are doubtful; see the notes after them.", "structure": {"cell": {"a": 8.356, "b": 4.718, "c": 9.942}, "sites": [["I", "8f", 0, 0.1459, 0.1179]], "relaxed_in": "PBE0", "starting_structure": "a measured one from the Crystallography Open Database"}, "values": {"electronic_permittivity": 5.62, "static_permittivity": null, "refractive_index": 2.371, "birefringence": 1.462, "lowest_optical_vibration_at_Γ_in_cm⁻¹": -21, "highest_vibration_at_Γ_without_the_longitudinal_shift_in_cm⁻¹": 195, "highest_vibration_at_Γ_with_the_longitudinal_shift_in_cm⁻¹": 195}, "notes_on_the_results": {"notes": ["Our DFT code calculated the response to a field and the vibrations at Γ by perturbation theory in PBE0, for the relaxed crystal. The force constants come from a coarser k-mesh than usual, and are corrected by the change that r²SCAN shows between the two. The field's k-mesh was a little too coarse. So the response is corrected by two thirds of the change that r²SCAN shows from that mesh to a converged one, since HSE06's electronic permittivity changed by about that share in our tests. Uncorrected, its mean is 5.46.", "Electronic permittivity ε∞, with the ions held: 2.53 along a, 5.02 along b and 9.31 along c, with a mean of 5.62. Well below the gap and above the vibrations, the mean gives a refractive index of 2.371, and the birefringence is 1.462.", "Born charges in e, as means over directions: I 0.00 (principal values −1.32, 0.00 and +1.32).", "The static permittivity is too unsure to count as a result. A vibration at Γ is imaginary, at 21i cm⁻¹, so in PBE0 the crystal would distort, unless zero-point motion or heat holds it. The ions' response holds only at a minimum. Moving the atoms along the vibration at 21i cm⁻¹ would lower the space group to Cmc2_1. From the electrons and the real vibrations alone, the static permittivity would be 2.53 along a, 7.61 along b and 9.31 along c, with a mean of 6.48.", "Optical vibrations at Γ, without the longitudinal shift, in cm⁻¹: 21i*, 24, 33, 52, 53*, 67, 79, 186, 195. Those marked * are infrared-active. With the field that a long polar wave brings, the polar vibrations reach 65 cm⁻¹ at most, so the highest frequency is still the 195 of one that isn't polar."], "on_the_method": {"caveats": ["The static permittivity is too unsure to count as a result. A vibration at Γ is imaginary, at 21i cm⁻¹, so in PBE0 the crystal would distort, unless zero-point motion or heat holds it."]}}, "run_times": {"this_calculation": ["Our DFT code, PBE0 DFPT Γ-point phonons with their ground state (4 atoms, 108 k-points): 5.1 min on 32 vCPUs (Intel Xeon).", "Our DFT code, r²SCAN DFPT Γ-point phonons with their ground state, 2 runs (4 atoms): 22 s (108 k-points) and 49 s (120 k-points) on 16 vCPUs (AMD EPYC).", "Our DFT code, PBE0 single point (4 atoms, 48 k-points): 53 s on 16 vCPUs (AMD EPYC).", "Our DFT code, PBE0 DFPT permittivity and Born charges with their ground state (4 atoms, 48 k-points): 5.7 min on 16 vCPUs (AMD EPYC).", "Our DFT code, r²SCAN DFPT permittivity and Born charges with their ground state, 2 runs (4 atoms): 88 s (48 k-points) and 4.3 min (120 k-points, 240-point k-mesh for the field's response in a reduced basis) on 4 vCPUs (Intel Xeon).", "Together these used 5.2 vCPU-hours."]}}